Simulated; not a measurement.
{"formula": "Ca3Pt2Ga2", "space_group": "Pbcm", "property": "pair of antisites", "of": {"defect": "Ga and Pt on each other's sites", "charge": 0}, "method": {"name": "r²SCAN supercell, relaxed in a fixed cell", "program": "dft", "known_error": "It wasn't checked against measurement; in our tests larger cells changed it by up to 0.52 eV, and may change it by more where the two atoms aren't neighbours or leave their sites."}, "notes": ["Two nearby atoms of unlike elements, from among Ca, Ga and Pt, were exchanged in a supercell of 56 atoms that repeats every 9.8 Å, and all atoms were relaxed in the fixed cell.", "An element's sites are numbered in the order in which the structure lists them.", "The values leave out spin–orbit coupling."], "structure": {"cell": {"a": 5.76, "b": 7.873, "c": 13.784}, "sites": [["Ca", "4d", 0.1304, 0.2422, 0.25], ["Ca", "8e", 0.3571, 0.6067, 0.5984], ["Pt", "8e", 0.1386, 0.5306, 0.0934], ["Ga", "4c", 0.1192, 0.25, 0], ["Ga", "4d", 0.3552, 0.5904, 0.25]], "relaxed_in": "r²SCAN", "starting_structure": "a calculated one from the Materials Project"}, "values": {"energy_to_exchange_two_nearby_atoms_eV": 0.77}, "ground_state": {"method": "r²SCAN", "program": "dft", "energy_above_hull_meV_per_atom": 0, "magnetic_order": "none"}, "notes_on_the_results": {"notes": ["The cheapest pair that stays exchanged is Ga2–Pt (2.54 Å), whose exchange takes 0.77 eV.", "The mean distance to the atoms that were nearest to each site goes from 2.54 to 2.60 Å with Pt on Ga2's site (1 Ga and 1 Pt, which end at 2.51 to 2.70 Å) and from 2.57 to 2.59 Å with Ga on Pt's site (2 Ga and 1 Pt, which end at 2.51 to 2.69 Å).", "A learned potential (PET-OMat) gave DFT its first guesses, and found no other low minimum by pushing the atoms around this pair, leaving aside any in which it goes back. Also relaxed: Ga1–Pt (2.56 Å), 0.74 eV higher; Ga1–Pt (2.62 Å), 0.95 eV higher; Ca1–Pt (5.29 Å), 2.74 eV higher; Ca1–Pt (5.20 Å), 2.80 eV higher; Ca2–Pt (5.15 Å), 2.88 eV higher; Ca2–Pt (5.27 Å), 3.58 eV higher. Part of that comparison is only on the relaxation's coarser k-points. Ca2–Pt (3.05 Å), Ca2–Pt (2.99 Å), Ca2–Pt (3.12 Å), Ca2–Pt (3.10 Å), Ca1–Pt (3.13 Å), Ca1–Ga2 (3.03 Å) and Ca2–Pt (5.26 Å) don't count, since on relaxing one of the two atoms goes back to its own site, or to another site of its element, or a like atom takes the site that it left. Further pairs were relaxed only with that potential, which puts Ca1–Ga1 (3.45 Å), Ca2–Ga1 (3.49 Å), Ca2–Ga1 (3.41 Å) and 9 more higher, though it can misrank them, but can't rule out Ca2–Pt (5.13 Å)."]}, "run_times": {"this_property": ["The learned potential PET-OMat, relaxations of a supercell with an antisite pair, 2 runs (56 atoms): 47 s (10 defect positions) and 63 s (17 defect positions) on 16 vCPUs.", "r²SCAN relaxation in a fixed cell, 16 runs (56 atoms, 16 k-points): from 67 s (4 steps) to 5.5 min (18 steps) on 16 vCPUs, summing to 51 min.", "r²SCAN single point, 31 runs (56 atoms): from 98 s (16 k-points, spin-polarised) to 11 min (144 k-points) on 16 vCPUs, summing to 2.2 h.", "r²SCAN single point, 2 runs (28 atoms): 34 s (32 k-points) and 2.5 min (288 k-points) on 4 vCPUs (Intel Xeon 6975P-C).", "Together these used 49 vCPU-hours.", "Its runs, timed or not, include those on the perfect crystal."]}}